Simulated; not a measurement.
{"formula": "K4U3TiN8", "space_group": "C2", "property": "Bader charges", "method": {"name": "r²SCAN, with Bader's analysis of the density", "program": "our DFT code", "known_error": "In our tests on over 100 crystals, our DFT code's and VASP's mean charges of an element differed by 0.01 e in the median, and by about 0.3 e at most, in perchlorates, where our DFT code's match a calculation with all the electrons."}, "notes": ["Sites are numbered by element in the order of the structure's list, and are given only where an element's atoms differ by 0.05 e or more.", "A Bader charge is not an oxidation state: in a salt it's usually smaller, and in an alloy it also counts how the atoms share the space.", "Our own script averages the atoms' charges, and gives any maximum of the density on a bond between two like atoms of a non-metal or metalloid to those atoms.", "The values leave out spin–orbit coupling.", "The remaining notes are on the crystal's structure and ground state.", "A partly filled 5f shell has several states in r²SCAN, and a calculation can end in one that is up to 0.1 eV per atom above the lowest, with another gap and another ranking of the magnetic orders. An order of the 5f electrons can distort a crystal far more here than it really does: in our tests it strained a cubic one by 3.5%. In our tests against measurement, r²SCAN bound U₂N₃ too strongly, by 0.12 to 0.15 eV per atom, though it had UN's formation energy right.", "The ground state's moments on uranium are the spins alone, without the orbital moments that spin–orbit coupling brings. The real moments on uranium, and their order, may be quite different, or they may vanish.", "r²SCAN puts the filled 5f levels of uranium too high and the empty ones too low, so the real gap may be much wider than r²SCAN's.", "The ground state's two gaps alone don't show whether spin–orbit coupling has inverted the bands.", "With spin–orbit coupling a gap in r²SCAN is usually too narrow, unless the bands are inverted, so it needn't be nearer the real one than the gap without.", "r²SCAN can choose the wrong magnetic order, or give one to a crystal that really has none."], "caution": "The crystal's structure or ground state is in some doubt; see the notes after the results.", "values": {"mean_charges_e": {"K": 0.78, "U": 2.4, "Ti": 2.0, "N": -1.54}, "charges_of_unlike_sites_e": {"U1": 2.48, "U2": 2.36, "N1": -1.52, "N2": -1.53, "N3": -1.58, "N4": -1.53}, "mean_basin_volumes_Å3": {"K": 19.0, "U": 16.5, "Ti": 9.2, "N": 15.9}}, "structure": {"cell": {"a": 11.877, "b": 6.961, "c": 7.504, "beta": 122.31}, "sites": [["K", "2a", 0, 0, 0], ["K", "2a", 0, 0.4891, 0], ["K", "4c", 0.2443, 0.7641, 0.994], ["U", "2b", 0, 0.5123, 0.5], ["U", "4c", 0.2465, 0.7566, 0.4947], ["Ti", "2b", 0, 0.0478, 0.5], ["N", "4c", 0.0213, 0.251, 0.3399], ["N", "4c", 0.0302, 0.7274, 0.3246], ["N", "4c", 0.2096, 0.0103, 0.652], ["N", "4c", 0.2187, 0.5111, 0.6648]], "relaxed_in": "r²SCAN", "starting_structure": "a calculated one from the Alexandria database"}, "ground_state": {"method": "r²SCAN", "program": "our DFT code", "energy_above_hull_meV_per_atom": 35, "magnetic_order": "antiferromagnetic", "kind_of_order_is_decided_in_this_method": false}, "notes_on_the_results": {"notes": ["The remaining notes are on the crystal's structure and ground state.", "The crystal's relaxation began in space group R-3m with 16 atoms in the primitive cell, and didn't keep that symmetry.", "Against the structure on which the magnetic orders were first compared, the lowest one's relaxation strains the crystal by up to 1.8% and shifts atoms by up to 0.29 Å."]}, "run_times": {"this_property": ["Our DFT code, r²SCAN single point with Bader charges (32 atoms, 512 k-points, spin-polarised): 17 min on 16 vCPUs (Intel Xeon)."]}}